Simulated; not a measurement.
{"formula": "Mg2VSbO6", "space_group": "R3", "property": "band gap and magnetic moments under pressure", "method": {"name": "r²SCAN, from cells of slightly less and more volume with the shape and atoms relaxed, at 0 K", "program": "dft", "known_error": "In our tests of r²SCAN on nine mostly stiff crystals without moments, the gap's dE/d ln V was on average 1.0 eV from the measured one and its dE/dP 7 meV per GPa, though a soft crystal's error per GPa can be many times that, and those tests say nothing of a magnet's slopes."}, "notes": ["The slopes leave out spin–orbit coupling, which can change them.", "The remaining notes are on the crystal's structure and ground state.", "r²SCAN can choose the wrong magnetic order, or give one to a crystal that really has none."], "caution": "Some of these results are doubtful; see the notes after them.", "structure": {"cell": {"a": 5.144, "c": 13.796}, "sites": [["Mg", "3a", 0, 0, 0], ["Mg", "3a", 0, 0, 0.4993], ["V", "3a", 0, 0, 0.209], ["Sb", "3a", 0, 0, 0.7066], ["O", "9b", 0.0401, 0.3523, 0.7761], ["O", "9b", 0.0418, 0.6838, 0.278]], "relaxed_in": "r²SCAN", "starting_structure": "a calculated one from the Alexandria database"}, "values": {"gap_slope_with_pressure_meV_per_GPa": -2.8, "gap_slope_with_log_volume_eV": 0.52, "least_direct_gap_slope_with_log_volume_eV": 0.48, "log_moment_slope_with_log_volume": 0.12, "hydrostatic_bulk_modulus_GPa": 186}, "ground_state": {"method": "r²SCAN", "program": "dft", "energy_above_hull_meV_per_atom": 85, "band_gap_eV": 0.94, "band_gap_with_spin_orbit_eV": 0.94, "magnetic_order": "antiferromagnetic"}, "notes_on_the_results": {"notes": ["With 2% less and more volume (steps of 0.02 in ln V), and the shape and atoms relaxed, in the same magnetic order, the pressure changes by +3.87 and −3.56 GPa, which is a bulk modulus of 186 GPa. Each 1% of volume changes a by 0.32% and c by 0.37%.", "The r²SCAN gap changes by −11 meV when squeezed and by +10 meV when stretched, so dE/d ln V is 0.52 eV and dE/dP is −2.8 meV per GPa.", "The least direct gap changes by −10 meV when squeezed and by +9 meV when stretched, so its dE/d ln V is 0.48 eV and its dE/dP is −2.6 meV per GPa.", "The integral of the spin density's size, which is 0.21 μB per atom, changes by −0.24% when squeezed and by +0.25% when stretched, so d ln m/d ln V is 0.12.", "A slope of under 1 eV in the volume is within the method's error, so even its sign is unsure.", "The remaining notes are on the crystal's structure and ground state.", "Without a U, the gap in r²SCAN of a compound with moments on an open d shell can be several times too narrow."]}, "run_times": {"this_property": ["r²SCAN relaxation in a fixed cell, 9 runs (20 atoms, 192 k-points, spin-polarised): from 44 s (3 steps) to 3.1 min (5 steps) on 16 vCPUs, summing to 15 min.", "r²SCAN single point with band energies, 3 runs (20 atoms, 192 k-points, bands at 95 k-points, spin-polarised): 30 to 62 s each on 16 vCPUs, summing to 2.5 min.", "Together these used 4.6 vCPU-hours."]}}